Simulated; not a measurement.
{"material": "Pm-3m YPd₃(100) on Pm-3m NbO(100)", "family": "joints between two conductors", "design": {"substrate": "NbO", "film": "YPd3", "fit": 1}, "method": "One abrupt interface between two stoichiometric slabs in vacuum, at 0 K, with the film strained to the substrate. Indices are on the axes of each space group's standard setting. Each crystal was relaxed beforehand in r²SCAN+rVV10 in VASP. The learned potential PET-MAD ranked its faces and endings, and with D3 chose the arrangement, and but for magnetic metals and some other magnets set the film's thinning and inner displacements and each slab's far face, which DFT holds as they are. r²SCAN+rVV10 in our DFT code (PAW, 480 eV, dipole correction) relaxed up to 6 Å on each side of the interface, and the same atoms of each slab alone, for up to three pairs of endings. The values are those of the pair with the highest work of separation less the cost of its two cuts, which is the potential's less what the bare slabs gain in DFT.", "check_against_measurements": {"summary": "The works were compared with published values for 30 pairs. The 6 pairs of solid elements, whose values rest on estimated surface energies, were 0.27 J/m² off (root mean square), but the 24 of a metal on a carbide, nitride or boride, mostly measured as liquid drops and then raised by 28% (the median by which the solid metals' calculated surface energies exceed their liquids' measured surface tensions), were 1.3 J/m² too high on average, and their differences hardly beat predicting none (1.15 against 1.26 J/m²). The work functions of 41 faces, nearly all of elements, were 0.31 eV off, and 0.11 eV too low on average. Works between other compounds, and the distance, are unchecked. About a fifth of the library was added after this comparison: most of its magnets, ordered alloys and semimetals, every crystal of over 24 atoms, and those with Pr, Nd or a noble gas.", "properties": {"work of separation": {"bar": "missed, with an error in a change of 1.18 J/m², against a bar of 0.45 and 1.44 for predicting no change", "least_change_taken_as_resolved": "1.45 J/m²"}, "contact potential": {"bar": "missed, with an error in a change of 0.41 eV, against a bar of 0.30 and 0.82 for predicting no change", "least_change_taken_as_resolved": "0.45 eV"}}}, "warnings": ["Nothing tests whether the two crystals would react, or whether this interface could be grown. Other faces, endings or oxygen contents can give very different values."], "substrate": {"formula": "NbO", "space_group": "Pm-3m", "lattice_lengths_A": [4.208, 4.208, 4.208], "face": "(100)", "cells_in_the_ending": 1, "outer_planes_before_relaxing": "Nb₂O, NbO₂ at 2.1 Å", "bare_work_function_eV": 3.38}, "film": {"formula": "YPd3", "space_group": "Pm-3m", "lattice_lengths_A": [4.083, 4.083, 4.083], "face": "(100)", "cells_in_the_ending": 1, "outer_planes_before_relaxing": "Pd₂, YPd at 2.0 Å", "note": "The lattice lengths are the unstrained crystal's, and the bare levels the strained film's.", "bare_work_function_eV": 4.82}, "fit": "1 cell of YPd₃(100) on 1 of NbO(100), with [001] along [010], in 17.7 Å² and 30 atoms; the film is strained by +3.1% and +3.1% in the plane and −3.2% along its normal", "values": {"work_of_separation_J_per_m2": 4.42, "shortest_distance_across_A": 2.35, "contact_potential_eV": 1.44}, "standard_errors": {}, "definitions": {"work_of_separation_J_per_m2": "The energy to part the interface into two relaxed slabs, with the film still strained.", "shortest_distance_across_A": "The shortest distance between an atom of the substrate and one of the film.", "contact_potential_eV": "The film's work function less the substrate's, on the bare faces that join."}, "search": ["the learned potential PET-MAD, with D3's dispersion, relaxed 32 placings of 4 pairs of endings, and has a work of separation of 4.20 J/m² for this one", "NbO ends, before relaxing and in one cell of its face, in Nb₂O, NbO₂ at 2.1 Å", "YPd₃ ends, before relaxing and in one cell of its face, in Pd₂, YPd at 2.0 Å"], "other_endings": ["in the same DFT with YPd₃ ending in YPd, Pd₂ at 2.0 Å, which ranks 1.11 J/m² behind: contact potential +0.17 eV and work of separation 3.31 J/m² (its joined cell's furthest atom, of Pd, moved 0.27 Å)"], "bonding": "shortest distance across 2.35 Å (Pd–O, the film's atom first); contacts within 1.17 times their covalent radii and 0.7 Å of both atoms' shortest: Pd–O 5.6 per nm² at 2.35 Å, Pd–Nb 45.2 per nm² at 2.80–2.95 Å", "structure": {"cell_A": [[4.208, 0.0, 0.0], [0.0, 4.208, 0.0], [0.0, 0.0, 35.84]], "symbols": "Nb O O Nb Nb O Nb O O Nb Nb O Nb O O Nb Nb O Y Pd Pd Pd Y Pd Pd Pd Y Pd Pd Pd", "substrate_atoms": 18, "positions_from_the_learned_potential_A": [[2.1, 2.12, 6.82], [2.1, 0.01, 6.69], [4.2, 2.11, 6.69], [4.2, 2.11, 8.71], [2.1, 4.2, 8.71], [4.2, 0.01, 8.88], [2.1, 2.11, 10.98], [2.09, 0.01, 10.9], [4.2, 2.11, 10.9], [4.2, 2.11, 13.0], [2.11, 4.2, 13.0], [4.21, 0.01, 13.03], [2.11, 2.11, 15.11], [2.1, 0.0, 15.12], [0.0, 2.11, 15.11], [4.2, 2.11, 17.22], [2.11, 4.2, 17.23], [0.0, 0.0, 16.97], [0.0, 2.1, 29.15], [2.11, 4.2, 28.92], [2.11, 2.1, 27.16], [0.0, 4.2, 27.16], [0.0, 2.1, 25.15], [2.11, 4.21, 25.16], [2.11, 2.1, 23.19], [0.01, 4.21, 23.19], [0.0, 2.1, 21.24], [2.11, 4.21, 21.22], [2.11, 2.1, 19.09], [0.0, 0.0, 19.32]], "relaxed_positions_A": [[2.1, 2.12, 6.82], [2.1, 0.01, 6.69], [4.2, 2.11, 6.69], [4.2, 2.11, 8.71], [2.1, 4.2, 8.71], [4.2, 0.01, 8.88], [2.1, 2.11, 10.98], [2.09, 0.01, 10.9], [4.2, 2.11, 10.9], [4.2, 2.1, 13.0], [2.1, 4.21, 13.0], [4.2, 0.0, 13.06], [2.1, 2.11, 15.14], [2.1, 0.01, 15.11], [-0.0, 2.11, 15.12], [4.21, 2.11, 17.22], [2.1, 4.21, 17.21], [-0.0, 0.01, 16.93], [0.0, 2.11, 29.13], [2.1, 4.21, 28.89], [2.11, 2.1, 27.13], [0.0, 4.21, 27.13], [-0.0, 2.1, 25.12], [2.11, 4.21, 25.13], [2.1, 2.1, 23.16], [0.0, 4.21, 23.16], [-0.0, 2.1, 21.22], [2.1, 4.21, 21.18], [2.1, 2.1, 19.07], [-0.0, -0.0, 19.28]], "largest_force_eV_per_A": 0.07}, "run_times": ["structure search with the learned potential PET-MAD and D3 (30 atoms): 110 s on 16 vCPUs (Intel Xeon).", "r²SCAN+rVV10 relaxation of a slab in our DFT code, 5 runs (12 to 30 atoms): 12 to 74 s each on 16 vCPUs (AMD EPYC, Intel Xeon).", "r²SCAN+rVV10 single point of a slab in our DFT code, 5 runs (12 to 30 atoms): 9 to 83 s each on 16 vCPUs (AMD EPYC, Intel Xeon)."]}